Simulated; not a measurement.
{"formula": "NaSc(BH4)4", "space_group": "Cmcm", "property": "orbital make-up of the electronic states", "method": {"name": "r²SCAN, with Löwdin's projections of the states", "program": "our DFT code", "known_error": "In our tests on 61 crystals, our DFT code and VASP agreed within 0.05 eV on a centre and 1 point on a share nine times in ten, but another choice of orbitals often changes a share by 10 to 60% of itself, and typically moves a centre by 0.1 eV, or by 0.3 for an early metal's d and 0.7 for a metal's p."}, "notes": ["Our DFT code projects the states on free atoms' orbitals, made orthogonal by Löwdin's method, and our own script averages over energy, so counts and shares are approximate.", "A shell's centre is the mean energy of the middle 80% of its filled states, over all its element's atoms, and its marks are the means around their 10% and 90% points. Its count includes its share of the bonds, so a formally empty shell has one too.", "Energies are from the valence-band top, and states are counted down to −12 eV, or −17 for Sc 3d and B 2p. A shell may have gaps between its marks, so its centre is a mean and needn't be a level. Weight in a distant band can pull a mark far out, and the centre too.", "The shares of the highest filled and the lowest empty state are means over any states that are degenerate with them. Those within 0.3 eV can differ, since a flatter band nearby can outweigh that state.", "The rest of the states lies in shells that aren't named, such as most elements' outer s, or in no orbital, as between the atoms. Most metals' empty p shells aren't projected on, so their neighbours' counts and shares take in part of that weight.", "The d shell of Sc is wide enough to take in part of the neighbours' states, so its weight in the filled states can be too high.", "The remaining notes are on the crystal's structure and ground state.", "The gap in r²SCAN is typically 20 to 30% too narrow, by our tests."], "structure": {"cell": {"a": 8.065, "b": 11.863, "c": 8.91}, "sites": [["Na", "4a", 0, 0, 0], ["Sc", "4c", 0, 0.35, 0.25], ["B", "8f", 0, 0.2386, 0.0387], ["B", "8g", 0.2347, 0.4632, 0.25], ["H", "8f", 0, 0.1835, 0.5737], ["H", "8f", 0, 0.3395, 0.0078], ["H", "8g", 0.1411, 0.019, 0.25], ["H", "8g", 0.2345, 0.8618, 0.25], ["H", "16h", 0.1226, 0.2217, 0.1182], ["H", "16h", 0.1486, 0.4826, 0.1394]], "relaxed_in": "r²SCAN", "starting_structure": "a calculated one from the Materials Project"}, "values": {"filled_shells": {"Sc 3d": {"electrons_per_atom": 1.6, "centre_eV": -1.73, "lower_mark_eV": -5.4, "upper_mark_eV": -0.9}, "B 2p": {"electrons_per_atom": 2.8, "centre_eV": -1.17, "lower_mark_eV": -2.2, "upper_mark_eV": -0.2}, "H 1s": {"electrons_per_atom": 1.0, "centre_eV": -2.39, "lower_mark_eV": -6.6, "upper_mark_eV": -0.3}}, "shares_within_0.3_eV_of_the_valence_band_top_percent": {"H 1s": 49, "B 2p": 49, "Sc 3d": 1, "the rest": 1}, "shares_within_0.3_eV_of_the_conduction_band_bottom_percent": {"Sc 3d": 75, "B 2p": 11, "H 1s": 10, "the rest": 5}, "shares_of_the_highest_filled_state_percent": {"H 1s": 50, "B 2p": 49, "the rest": 1}, "shares_of_the_lowest_empty_state_percent": {"Sc 3d": 64, "B 2p": 14, "H 1s": 13, "the rest": 9}}, "ground_state": {"method": "r²SCAN", "program": "our DFT code", "energy_above_hull_meV_per_atom": 0, "magnetic_order": "none"}, "run_times": {"this_property": ["Our DFT code, r²SCAN single point with density of states (44 atoms, 48 k-points, 567-point k-mesh for the density of states): 46 s on 16 vCPUs (Intel Xeon)."]}}